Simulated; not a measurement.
{"formula": "Ru2Si", "space_group": "Pnma", "property": "electric field gradients and quadrupole couplings", "method": {"name": "r²SCAN", "program": "dft", "known_error": "In our tests on 74 crystals, 83 quadrupole couplings of various elements lay typically 10% from the measured ones, and within 25% four times in five, though small ones can be far off."}, "notes": ["The gradients are for atoms at rest. Vzz is the tensor's principal value of largest size. A coupling is the size of eQVzz/h, for the isotope's tabulated quadrupole moment Q (Stone, IAEA, INDC(NDS)-0833, 2021). A site's number counts its element's sites in the structure's order."], "caution": "Some of these results are doubtful; see the notes after them.", "structure": {"cell": {"a": 5.263, "b": 4.004, "c": 7.394}, "sites": [["Ru", "4c", 0.0142, 0.25, 0.2124], ["Ru", "4c", 0.1671, 0.25, 0.5651], ["Si", "4c", 0.2003, 0.25, 0.9021]], "relaxed_in": "r²SCAN", "starting_structure": "a calculated one from the Materials Project"}, "values": {"sites": {"Ru1": {"Vzz_1e21_V_per_m2": -4.85, "asymmetry": 0.6, "Vzz_axis": "along b", "isotope": "101Ru", "quadrupole_coupling_size_MHz": 54.0, "highest_NQR_line_MHz": 15.3}, "Ru2": {"Vzz_1e21_V_per_m2": -5.09, "asymmetry": 0.36, "Vzz_axis": "along b", "isotope": "101Ru", "quadrupole_coupling_size_MHz": 56.6, "highest_NQR_line_MHz": 16.6}, "Si": {"Vzz_1e21_V_per_m2": 2.77, "asymmetry": 0.17}}}, "ground_state": {"method": "r²SCAN", "program": "dft", "energy_above_hull_meV_per_atom": 39, "magnetic_order": "none"}, "notes_on_the_results": {"notes": ["By Löwdin's projections, Ru1's d orbitals hold 7.34 electrons, and dxy + dx²−y² − (dxz + dyz)/2 − dz² is −0.18, with z along the axis of Vzz; Ru2's d orbitals hold 7.42 electrons, and dxy + dx²−y² − (dxz + dyz)/2 − dz² is −0.10, with z along the axis of Vzz. These counts move charge from anions to cations, so they compare only between sites with like neighbours, and to about 0.03 electron. A positive imbalance makes Vzz more positive, but uneven p orbitals, which aren't counted, often outweigh it.", "At Si, a coarser mesh of k-points may change the gradient by up to a quarter, or by 0.04 × 10²¹ V/m² where it is small."]}, "run_times": {"this_property": ["r²SCAN single point with electric field gradients (12 atoms, 1,188 k-points): 13 s on 16 vCPUs (AMD EPYC).", "r²SCAN single point with electric field gradients (12 atoms, 560 k-points): 35 s on 4 vCPUs (Intel Xeon).", "r²SCAN single point (12 atoms, 560 k-points): 44 s on 4 vCPUs (Intel Xeon).", "Together these used 8.7 vCPU-minutes."]}}